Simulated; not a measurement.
{"formula": "GaAlSb2", "space_group": "P-4m2", "property": "a dopant's or impurity's charge states, levels and formation energy", "of": {"defect": "Ce on Al's site"}, "series": ["Guests on Al's site in GaAlSb2 (P-4m2)", "Ce on Al's site in different crystals"], "results": {"r²SCAN+rVV10": {"method": {"name": "r²SCAN+rVV10 supercell at one k-point, searched from several starting structures in PBEsol, corrected for its size, and set against HSE06's band edges, with the energies of the states that are stable or nearly so from a larger supercell of 96 atoms at four k-points", "program": "VASP 6.6.1 for the supercells and the alignment of the band edges, and our DFT code for the host's permittivities, gap in HSE06 and competing phases, with our own scripts for the search, the relaxations and the size correction", "known_error": "Levels of a 4f shell weren't checked against measurement. In r²SCAN, Eu's lay 1.1 and 2.9 eV nearer the valence band, in two crystals, than an empirical model of spectra puts them. Formation energies were checked only for 8 interstitial 3d metals in Si, and were 0.43 eV (16%) from measured ones on average, and mostly too low.", "formation_energies": "They are VASP's, all shifted by under 0.01 eV, which is our DFT code's difference from it on single points at a charge of 0, each with its own elements. That is because VASP's PAW files here are lighter."}, "values": {"host_band_gap_in_HSE06_eV": 1.09, "stable_charges": [1, 0], "transition_levels": [{"charges": "+1/0", "above_valence_band_eV": 0.18, "below_conduction_band_eV": 0.92}], "formation_energy_with_fermi_level_at_valence_band_top_eV": {"+1": 2.44, "0": 2.61, "-1": 3.85, "-2": 5.36}, "formation_energy_with_fermi_level_in_mid_gap_eV": 2.61, "growth_for_these_energies": {"favours_the_defect": "most", "chemical_potentials_from_elements_at_0_K_eV": {"Ce": -2.39, "Al": -0.1}, "in_equilibrium_with": ["solid AlSb from the Materials Project", "solid CeSb from the Materials Project"]}, "unpaired_electrons": {"+1": 0, "0": 1}}, "bader_charges": {"method": "Bader's partition of r²SCAN+rVV10's density in our DFT code, on VASP's structures and spins, in units of e. They are usually much smaller than formal charges.", "by_the_cell's_charge": {"+1": {"guest": 1.46, "atom_that_it_replaces": 1.84, "nearest_neighbours": [{"element": "Ga", "count": 2, "mean_charge": 0.22, "in_the_perfect_crystal": 0.4}, {"element": "Al", "count": 1, "mean_charge": 1.62, "in_the_perfect_crystal": 1.84}, {"element": "Sb", "count": 6, "mean_charge": -0.97, "in_the_perfect_crystal": -1.12}]}, "0": {"guest": 1.46, "atom_that_it_replaces": 1.84, "nearest_neighbours": [{"element": "Ga", "count": 2, "mean_charge": 0.26, "in_the_perfect_crystal": 0.4}, {"element": "Al", "count": 1, "mean_charge": 1.73, "in_the_perfect_crystal": 1.84}, {"element": "Sb", "count": 4, "mean_charge": -1.03, "in_the_perfect_crystal": -1.12}]}}}, "second_code": {"method": "Our DFT code repeated the stable states in r²SCAN+rVV10 as single points on VASP's structures and spins, with its own PAW files and its own energies of the elements. It then searched each for a lower electronic state, with the spin free and the atoms held. The structures, the band edges, any change in a larger supercell and any hydrogen-like estimate are taken from the first calculation, so those aren't checked.", "levels_above_valence_band": {"(+1/0)": {"VASP_eV": 0.18, "dft_eV": 0.14, "difference_as_percent_of_the_gap": -3.3}}, "formation_energy_from_the_elements_in_mid_gap": {"VASP_eV": 0.33, "dft_eV": 0.33, "difference_as_percent": -0.9}, "search_by_charge": {"+1": "It found no state more than 0.05 eV lower.", "0": "It found no state more than 0.05 eV lower."}}, "g0w0": {"method": "Our DFT code ran G₀W₀ from r²SCAN, without spin–orbit coupling, on the host's own cell, with a k-mesh of 5×5×3, and on the defect's closed shells, with the supercell's 48 sites and one k-point. A closed shell's quasiparticle gives the level with the atoms held, and our own code corrects that for the cell's size, taking its charge as a point. VASP's energy of the relaxation that follows is added where an electron leaves, and subtracted where one arrives. A level that takes several electrons at once is the mean of its steps. These levels weren't converged in the cell's size or checked against measurements, and a d or f level can depend strongly on the functional from which G₀W₀ starts.", "host's_gap_eV": 1.2, "levels": {"(+1/0)": {"r²SCAN+rVV10's_level_as_percent_of_HSE06's_gap": 16, "doubt": "Our DFT code warned of this quasiparticle, or it mixes several of r²SCAN's orbitals.", "G₀W₀'s_level_above_its_valence_band_eV": 0.47, "as_percent_of_its_gap": 39, "steps": [{"from_charge": 1, "to_charge": 0, "G₀W₀'s_level_with_the_atoms_held_eV": 0.58, "r²SCAN+rVV10's_relaxation_energy_eV": 0.14, "change_in_a_larger_supercell_eV": 0.03}]}}}}, "HSE06": {"method": {"name": "HSE06 supercell at one k-point, with the atoms relaxed from where r²SCAN+rVV10 left them after a search in PBEsol, and corrected for its size, with r²SCAN+rVV10's changes of energy in a larger supercell of 96 atoms at four k-points", "program": "Our DFT code, after the semilocal runs in VASP 6.6.1, with our own scripts for the search, the relaxations and the size correction", "known_error": "Levels of a 4f shell weren't checked against measurement. In r²SCAN, Eu's lay 1.1 and 2.9 eV nearer the valence band, in two crystals, than an empirical model of spectra puts them."}, "values": {"host_band_gap_eV": 1.09, "stable_charges": [0], "transition_levels": []}}, "DD-RSH-CAM": {"method": {"name": "DD-RSH-CAM supercell at one k-point, with the atoms relaxed from where r²SCAN+rVV10 left them after a search in PBEsol, and corrected for its size, with r²SCAN+rVV10's changes of energy in a larger supercell of 96 atoms at four k-points", "program": "Our DFT code, after the semilocal runs in VASP 6.6.1, with our own scripts for the search, the relaxations and the size correction", "known_error": "Levels of a 4f shell weren't checked against measurement. In r²SCAN, Eu's lay 1.1 and 2.9 eV nearer the valence band, in two crystals, than an empirical model of spectra puts them."}, "values": {"host_band_gap_eV": 1.16, "stable_charges": [0], "transition_levels": []}}}, "formation_energy_from_the_elements_in_mid_gap": {"about": "The guest comes from its element at 0 K, and any atom that it replaces returns to its own, so no compound limits their chemical potentials. The Fermi level is in the middle of HSE06's gap, and each method has its own lowest charge there. The elements have r²SCAN's structures and magnetic orders in each method, but for weak moments and moves worth under 0.05 eV, and any change that r²SCAN found in a larger supercell is added in each. Unless it's noted otherwise, the r²SCAN and rev-vdW-DF2 values are VASP's, shifted by our DFT code's difference from it on single points in r²SCAN. The HSE06 value comes from the same code and supercells as its levels, with no dispersion forces. The rev-vdW-DF2 value comes from single points in VASP on r²SCAN's structures and spins, at each charge within 0.5 eV of the lowest in r²SCAN. HSE06's and rev-vdW-DF2's formation energies haven't been checked against measurements. The charge in mid-gap is 0 in r²SCAN+rVV10, 0 in HSE06, +1 in rev-vdW-DF2. HSE06's value rests on elemental Ce, and a hybrid is poorly suited to a metal with partly filled d bands.", "r²SCAN+rVV10": {"program": "VASP, shifted towards our DFT code", "charge": 0, "energy_eV": 0.33}, "HSE06": {"program": "our DFT code", "charge": 0, "energy_eV": -0.38, "by_charge_with_fermi_level_at_valence_band_top_eV": {"0": -0.38}}, "rev-vdW-DF2": {"program": "VASP, shifted towards our DFT code", "charge": 1, "energy_eV": 0.66}, "agreement": {"on_the_sign": "they disagree", "spread_eV": 1.04, "spread_as_percent_of_the_mean_size": 228}}, "explaining_quantities": {"about": "These are for the first supercell, and the charges that came out stable, except those whose energy is only an estimate. Each functional relaxes from the last one's structure, and stops once it's predicted to gain under 8 meV more (16 in r²SCAN, after its first step), so distances may be a few hundredths of an Å off its own minimum, or still the last one's. One k-point can split bonds that should be equal, by as much as 6% for a soft centre in a narrow gap, and so a splitting of that size doesn't show a real distortion. A guest's move off its site may be false too. Orbitals are Kohn–Sham ones at the supercell's one k-point, which misses the band edges, and count from that functional's own valence-band top with no correction for the cell's charge, so they aren't transition levels. The nearest atoms needn't all be bonded.", "host_band_edges_on_r²SCAN+rVV10's_structure_with_the_mean_potentials_aligned": {"r²SCAN+rVV10": {"valence_band_top_eV": 0.0, "conduction_band_bottom_eV": 0.73}, "HSE06": {"valence_band_top_eV": -0.23, "conduction_band_bottom_eV": 0.86}}, "host_static_permittivity_in_r²SCAN_principal_values": [13.6, 13.6, 13.6], "r²SCAN+rVV10": {"moments_and_shares": "within VASP's atomic spheres", "nearest_atoms_of_the_replaced_atom_Å": {"Sb": [2.66, 2.66, 2.66, 2.66]}, "by_charge": {"+1": {"nearest_atoms_Å": {"Sb": [2.99, 2.99, 3.02, 3.28, 3.3, 3.31], "Ga": [3.0, 3.01], "Al": [3.07]}, "guest_off_its_site_Å": 2.25, "largest_move_of_a_host_atom_Å": 0.43, "the_cell's_moment_μB": 0, "highest_filled_orbital": {"eV": -0.21, "percent_on_the_guest": 23}, "lowest_empty_orbital": {"eV": 0.28, "percent_on_the_guest": 96}}, "0": {"nearest_atoms_Å": {"Sb": [2.95, 2.97, 3.02, 3.56, 3.61, 3.65], "Ga": [3.18, 3.25], "Al": [3.27]}, "guest_off_its_site_Å": 1.69, "largest_move_of_a_host_atom_Å": 0.54, "the_cell's_moment_μB": 1, "moment_on_the_guest_μB": 0.97, "highest_filled_orbital": {"eV": 0.45, "percent_on_the_guest": 95}, "lowest_empty_orbital": {"eV": 0.86, "percent_on_the_guest": 95}}}}, "HSE06": {"moments_and_shares": "Hirshfeld's and Voronoi's, in our DFT code", "nearest_atoms_of_the_replaced_atom_Å": {"Sb": [2.65, 2.65, 2.66, 2.66]}, "by_charge": {"0": {"nearest_atoms_Å": {"Sb": [2.95, 2.96, 3.0, 3.66, 3.67], "Ga": [3.28, 3.32], "Al": [3.31]}, "guest_off_its_site_Å": 1.55, "largest_move_of_a_host_atom_Å": 0.55, "the_cell's_moment_μB": 1, "moment_on_the_guest_μB": 1.02, "highest_filled_orbital": {"eV": -0.12, "percent_on_the_guest": 4}, "lowest_empty_orbital": {"eV": 1.7, "percent_on_the_guest": 14}}}}, "DD-RSH-CAM": {"moments_and_shares": "Hirshfeld's and Voronoi's, in our DFT code", "nearest_atoms_of_the_replaced_atom_Å": {"Sb": [2.65, 2.65, 2.65, 2.65]}, "by_charge": {"0": {"nearest_atoms_Å": {"Sb": [2.96, 2.97, 3.0, 3.52], "Ga": [3.32, 3.37], "Al": [3.35]}, "guest_off_its_site_Å": 1.45, "largest_move_of_a_host_atom_Å": 0.59, "the_cell's_moment_μB": 1, "moment_on_the_guest_μB": 1.02, "highest_filled_orbital": {"eV": -0.1, "percent_on_the_guest": 5}, "lowest_empty_orbital": {"eV": 1.71, "percent_on_the_guest": 13}}}}}, "structure": {"host": {"relaxed_in": "r²SCAN+rVV10", "relaxed_by": "our DFT code", "cell": {"a": 4.338, "c": 6.129}, "sites": [["Ga", "1a", 0, 0, 0], ["Al", "1c", 0.5, 0.5, 0.5], ["Sb", "2g", 0, 0.5, 0.2487]], "starting_structure": "an ordered model of a disordered alloy, made by putting other elements into a structure from the Materials Project or the Crystallography Open Database and relaxing it with the learned potential PET-OMat"}, "defect_in_r²SCAN+rVV10": {"supercell_vectors_Å": [[-4.338, -8.677, -6.129], [4.338, -8.677, 6.129], [-8.677, 4.338, 6.129]], "the_16_nearest_atoms_from_the_guest_by_charge_Å": {"+1": [["Sb", -2.0, -2.21, 0.21], ["Sb", -1.94, 2.27, 0.18], ["Ga", 0.24, -2.37, 1.82], ["Ga", 0.26, 2.39, 1.81], ["Sb", 0.33, 0.01, -3.0], ["Al", 2.65, -0.01, -1.54], ["Sb", 0.36, 0.03, 3.26], ["Sb", 2.5, 2.15, 0.19], ["Sb", 2.49, -2.17, 0.2], ["Sb", -3.66, 0.0, -2.6], ["Al", -1.78, -4.4, -1.26], ["Ga", -4.06, 2.16, 1.74], ["Ga", 0.34, -2.19, -4.45], ["Al", -1.78, 4.46, -1.29], ["Ga", 0.37, 2.21, -4.46], ["Ga", -4.11, -2.22, 1.81]], "0": [["Sb", -1.61, -2.39, 0.63], ["Sb", -1.53, 2.47, 0.6], ["Sb", 0.94, 0.05, -2.86], ["Ga", 0.68, -2.31, 2.08], ["Ga", 0.71, 2.4, 2.07], ["Al", 3.04, 0.06, -1.19], ["Sb", 0.8, 0.07, 3.46], ["Sb", 2.89, -2.12, 0.46], ["Sb", 2.87, 2.21, 0.45], ["Sb", -3.08, 0.01, -2.26], ["Al", -1.32, -4.43, -0.96], ["Ga", -3.65, 2.25, 2.12], ["Al", -1.31, 4.52, -0.99], ["Ga", 0.82, -2.19, -4.21], ["Ga", -3.71, -2.22, 2.18], ["Ga", 0.85, 2.27, -4.23]]}}}, "notes": {"on all the methods": ["Charges from +1 to −3 were calculated, in a supercell of 48 atoms whose images lie 11.5 Å apart. There, at one mean-value k-point, away from Γ, VASP relaxed 70 defect structures with PBEsol, and then, with r²SCAN+rVV10, the best at each charge that the defect held. A relaxation stops, often at its first step in the second functional, once it is predicted to gain under 4 meV more in the first or 8 meV in the second (16 after its first step), and that gain is counted. One that runs out of steps may have up to 50 meV left. The size correction (after Kumagai and Oba) uses a static permittivity of 13.6. Of the structures in PBEsol, 36 began from random distortions, at charges of +1, 0 and −1. Where PBEsol left other forms near the best there, the lowest few were relaxed in r²SCAN+rVV10 too. Last, five in PBEsol began from the best structure of a nearby charge. That stage, with its finds carried to nearby charges, lowered the first supercell's own state by 0.07 eV at 0. Since the first supercell's size can decide between close structures, three more of them, at charges of +1 and 0, were relaxed in r²SCAN+rVV10 in a larger one too. No clearly lower state came of that.", "Only the nearest neighbours are listed, so longer bonds may be left out.", "Every value leaves out spin–orbit coupling, which in r²SCAN+rVV10 narrows the host's gap by 0.21 eV (28%).", "The host was relaxed with its symmetry kept. On a coarser k-mesh that both codes took, VASP's gap with the supercell's PAW files differs from our DFT code's in HSE06 by +0.032 eV (+2.9%), and in DD-RSH-CAM by +0.132 eV (+11.2%). The conduction-band bottom is set by our DFT code's gap, so depths below it from VASP's cells would change by as much against VASP's own.", "DD-RSH-CAM's share of exact exchange comes from the electronic permittivity in r²SCAN, and wasn't made self-consistent. Fitted to the screening in the random-phase approximation on r²SCAN's bands, its inverse range is 1.15 Å⁻¹.", "The search can still miss a lower structure. In 91 settled defects of a random sample, twelve further random starting structures at each charge that they held lowered the least energy at some Fermi level by over 0.1 eV in 11, in r²SCAN's first supercell. The median of those falls was 0.4 eV (17% of the gap), and the largest 1.9 eV. Counting unstable charges too, 27 of 424 states fell by over 0.1 eV. This record's values include no such further random structures.", "At a charge of 0, the stage with random starts replaced the search's earlier state, for a gain of under 0.5 eV. That earlier state may not have gone on to any larger supercell or hybrid, where it could be the lower. ", "To scale any error here, 0.1 eV is 9.1% of this crystal's gap in HSE06. The tests and other runs of ours that the methods' notes cite mostly used earlier builds of the programs."], "on r²SCAN+rVV10": ["Aligned by the mean electrostatic potential, HSE06's valence-band top lies 0.23 eV below r²SCAN+rVV10's, and its conduction-band bottom 0.13 eV above r²SCAN+rVV10's, whose gap is 0.73 eV with the supercell's settings. Unless it is said below, a deep level stays put while those edges move, so its depth changes by that edge's shift.", "With r²SCAN+rVV10, VASP also relaxed the states that are stable or nearly so in a larger supercell, of 96 atoms whose images lie 15.0 Å apart, and corrected them likewise. That changed their energies by +0.15 eV at +1, +0.17 eV at 0 and +0.05 eV at −1. In that cell they and the perfect crystal were last relaxed with four k-points in place of one, which by itself changed their energies by up to 0.13 eV. The results include those changes, while the structures and the relaxation that follows a capture are the first cell's. Any other charge takes the change of the nearest one that was repeated. Counting from the valence-band top, the first cell alone gave (+1/0) at 0.15 eV. A still larger cell might move the formation energy by up to as much again, either way.", "No negative state was found to be stable in the gap (though the crossing (0/−1) lies only 0.15 eV inside the conduction band).", "At a charge of +1, it has 6 Sb at 2.99 to 3.31 Å, 2 Ga at 3.00 Å and 1 Al at 3.07 Å, where Al had 4 Sb at 2.66 Å (of which 1 Sb is now 4.48 Å away), and lies 2.3 Å off the site. At a charge of 0, with one unpaired electron and 95% of the atoms' spin on one Ce, it has 4 Sb at 2.95 to 3.56 Å, 2 Ga at 3.18 to 3.25 Å and 1 Al at 3.27 Å, where Al had 4 Sb at 2.66 Å (of which 1 Sb is now 3.82 Å away), and lies 1.7 Å off the site.", "These energies put the crystal 4 meV per atom above its competing phases of other formulas, which is within the functional's error, so it is taken as level with them, which narrows the chemical potentials' range or fixes them.", "At a charge of +1 the defect can capture an electron from the conduction-band bottom, which frees 0.92 eV. The atoms then move, by 8.6 amu^½ Å in mass-weighted distance, and give 0.14 eV to phonons. By the forces that set off that motion, the phonons' mean energy is 14 meV. Any error in HSE06's gap passes into these energies. This isn't the light of a transition within Ce's own d or f shells, which wasn't calculated. In our tests of an earlier version of this method in GaN, emission peaks were 0.15 to 0.9 eV too low, or 4 to 26% of its gap. In r²SCAN+rVV10 a larger supercell with four k-points makes the relaxation energy 43% lower. If the defect's level is nearly degenerate, those four can hide a real Jahn–Teller distortion, and that cell's value may itself be too low. Neither cell's value is known to be right. This capture's own is the first cell's, so it and the distance, Huang–Rhys factor, barrier and emission that go with it can't be trusted. The zero-phonon line doesn't depend on it.", "Where Ce has a partly filled d or f shell, its levels are less sure, since r²SCAN misplaces such a shell. Spin–orbit coupling is left out, though it is strong in the f shell of Ce.", "With the Fermi level at the valence-band top, the formation energy is 7.37 eV at a charge of −3. By these runs that charge is never stable, and in a larger cell the defect may not keep it.", "The level (+1/0) lies inside r²SCAN's own valence band, and would leave the gap if it moved with that edge to HSE06's.", "The chemical potentials rest on energies at 0 K in r²SCAN+rVV10, by our DFT code, of the elements, the host and any competing phases, each relaxed within its symmetry and searched for lower magnetic states in small cells. Those phases were picked from lists of known and predicted crystals by earlier calculations and learned potentials' estimates, so one may have been missed. Unmeasured cells that seem to be only the host with a little of the guest weren't counted.", "The formation energy depends only on the difference between the two chemical potentials, and other pairs may give the same.", "At a charge of +1 it has moved so far that it is really an interstitial beside a vacancy."], "on HSE06": ["Our DFT code then relaxed the perfect cell and five of the defect's structures in HSE06, on the same lattice but without dispersion forces. The perfect cell's atoms moved by up to 0.01 Å, which gained 0.00 eV, and the defect's structures were given the same moves beforehand. The valence-band top and the gap of 1.09 eV are HSE06's by our DFT code for the crystal's own cell, whose atoms were relaxed likewise, but on a k-mesh and with its symmetry kept. That hardly changed the gap.", "At each structure's end our DFT code searched for a lower electronic state, with the net spin free. The atoms were held in that search, so it can miss a state that is lower only once they have moved. At a charge of +1 the state that counts is that search's, with opposed moments and no net spin, and lies 0.64 eV below the state with no net spin from which the search began, which is part of its gain on relaxing.", "With r²SCAN+rVV10, VASP also relaxed the states that are stable or nearly so in a larger supercell, of 96 atoms whose images lie 15.0 Å apart, and corrected them likewise. That changed their energies by +0.15 eV at +1, +0.17 eV at 0 and +0.05 eV at −1. In that cell they and the perfect crystal were last relaxed with four k-points in place of one, which by itself changed their energies by up to 0.13 eV. HSE06 wasn't run in that cell, and its energies at those charges are given the same changes. Any other charge takes the change of the nearest one that was repeated.", "The defect is neutral at every Fermi level, with no level found in the gap. No positive state was found to be stable in the gap (though the crossing (+1/0) lies only 0.05 eV inside the valence band). No negative state was found to be stable in the gap (though the crossing (0/−1) lies only 0.29 eV inside the conduction band).", "Counting from the valence-band top, the study from r²SCAN+rVV10's energies, in the same gap, has (+1/0) at 0.18 eV.", "At a charge of 0, with one unpaired electron and 97% of the atoms' spin on one Ce, it has 3 Sb at 2.95 to 3.00 Å, 2 Ga at 3.28 to 3.32 Å and 1 Al at 3.31 Å, where Al had 4 Sb at 2.66 Å (of which 1 Sb is now 3.66 Å away), and lies 1.6 Å off the site.", "The defect's own relaxation in HSE06 gained 0.67 eV at +1, 0.03 eV at 0, 0.02 eV at −1, 0.02 eV at −2 and 0.07 eV at −3.", "Where Ce has a partly filled d or f shell, its levels are less sure, since its starting structures and spins come from semilocal functionals, and a hybrid too can misplace such a shell. Spin–orbit coupling is left out, though it is strong in the f shell of Ce."], "on DD-RSH-CAM": ["Our DFT code then relaxed the perfect cell and five of the defect's structures in DD-RSH-CAM, on the same lattice but without dispersion forces. The perfect cell's atoms moved by up to 0.02 Å, which gained 0.02 eV, and the defect's structures were given the same moves beforehand. The valence-band top and the gap of 1.16 eV are DD-RSH-CAM's by our DFT code for the crystal's own cell, whose atoms were relaxed likewise, but on a k-mesh and with its symmetry kept. That narrowed the gap by 0.01 eV. DD-RSH-CAM's share of exact exchange falls from 100% at short range to 8% at long range, which is the inverse of the crystal's electronic permittivity, and is half way between at 0.4 Å.", "At each structure's end our DFT code searched for a lower electronic state, with the net spin free. The atoms were held in that search, so it can miss a state that is lower only once they have moved. At a charge of +1 it found a state 0.72 eV lower, with a net moment of 2.0 μB, which isn't counted, since a carrier is in a band or a wide orbital there, which gains too much by exchange with itself in so small a cell.", "With r²SCAN+rVV10, VASP also relaxed the states that are stable or nearly so in a larger supercell, of 96 atoms whose images lie 15.0 Å apart, and corrected them likewise. That changed their energies by +0.15 eV at +1, +0.17 eV at 0 and +0.05 eV at −1. In that cell they and the perfect crystal were last relaxed with four k-points in place of one, which by itself changed their energies by up to 0.13 eV. DD-RSH-CAM wasn't run in that cell, and its energies at those charges are given the same changes. Any other charge takes the change of the nearest one that was repeated.", "The defect is neutral at every Fermi level, with no level found in the gap. No positive state was found to be stable in the gap. No negative state was found to be stable in the gap (though the crossing (0/−1) lies only 0.25 eV inside the conduction band).", "Counting from the valence-band top, the study from r²SCAN+rVV10's energies, in HSE06's gap of 1.1 eV, has (+1/0) at 0.18 eV. That puts (+1/0) 0.92 eV below HSE06's conduction-band bottom.", "At a charge of 0, with one unpaired electron and 97% of the atoms' spin on one Ce, it has 4 Sb at 2.96 to 3.52 Å, 2 Ga at 3.32 to 3.37 Å and 1 Al at 3.35 Å, where Al had 4 Sb at 2.65 Å, and lies 1.4 Å off the site.", "The defect's own relaxation in DD-RSH-CAM gained 0.06 eV at +1, 0.04 eV at 0, 0.03 eV at −1, 0.03 eV at −2 and 0.07 eV at −3.", "Where Ce has a partly filled d or f shell, its levels are less sure, since its starting structures and spins come from semilocal functionals, and a hybrid too can misplace such a shell. Spin–orbit coupling is left out, though it is strong in the f shell of Ce."]}, "run_times": ["HSE06 single point, with a search for lower states, in our DFT code (48 atoms): 128 s on 8 vCPUs (AMD EPYC).", "HSE06 relaxation, with a search for lower states, in our DFT code (48 atoms): 73 s on 8 vCPUs (AMD EPYC).", "HSE06 band edges of the host in our DFT code (4 atoms): 7 s on 16 vCPUs (AMD EPYC).", "HSE06 relaxation of the host's own cell in our DFT code (4 atoms): 20 s on 8 vCPUs (Intel Xeon).", "HSE06 band edges of the host in our DFT code (4 atoms): 28 s on 8 vCPUs (Intel Xeon).", "HSE06 relaxation, with a search for lower states, in our DFT code, 6 runs (48 atoms): 15 to 43 s each on one H100.", "DD-RSH-CAM single point, with a search for lower states, in our DFT code (48 atoms): 149 s on 8 vCPUs (AMD EPYC).", "DD-RSH-CAM relaxation, with a search for lower states, in our DFT code (48 atoms): 109 s on 8 vCPUs (AMD EPYC).", "DD-RSH-CAM band edges of the host in our DFT code (4 atoms): 7 s on 16 vCPUs (AMD EPYC).", "DD-RSH-CAM relaxation of the host's own cell in our DFT code (4 atoms): 11 s on 8 vCPUs (AMD EPYC).", "DD-RSH-CAM band edges of the host in our DFT code (4 atoms): 43 s on 8 vCPUs (Intel Xeon).", "DD-RSH-CAM relaxation, with a search for lower states, in our DFT code, 5 runs (48 atoms): 60 to 121 s each on one H100.", "HSE06 single point of a reference in our DFT code, 2 runs (1 atoms): 11 to 15 s each on 8 vCPUs (AMD EPYC).", "r²SCAN+rVV10 single point, with a search for lower states, in our DFT code, 3 runs (48 atoms): 51 to 173 s each on 8 vCPUs (AMD EPYC).", "r²SCAN+rVV10 single point of a reference in our DFT code, 2 runs (1 atoms): 4 to 8 s each on 8 vCPUs (AMD EPYC, Intel Xeon).", "G₀W₀ of the host in our DFT code (4 atoms): 18 s on 16 vCPUs (Intel Xeon).", "G₀W₀ of a doped supercell in our DFT code (48 atoms): 52 s on 16 vCPUs (AMD EPYC)."]}